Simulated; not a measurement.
{"formula": "Y3NbO7", "space_group": "C222_1", "property": "Seebeck coefficient against doping and temperature", "of": {"carriers": "electrons"}, "method": {"name": "Boltzmann equation at a constant relaxation time, on HSE06's bands with spin–orbit coupling, as our own script fitted them to its levels and r²SCAN's", "program": "The DFT code and BoltzTraP2 26.3.1", "known_error": "In our only tests with gaps over 1 eV in r²SCAN, on three oxides and TiCoSb, whose gaps reach 2.2 eV, it fell short of all 14 measured coefficients, typically by a third."}, "notes": ["BoltzTraP2 interpolated the bands from 140 k-points that symmetry leaves distinct, and misses further points near the edges by about 1 meV.", "Each mass is that of one parabolic band with as many electrons and the same conductivity or Seebeck coefficient.", "The values without an axis are for grains of all orientations side by side.", "While one sign of carrier conducts, the coefficient depends on how the relaxation time changes with energy, and not on its length. The second set of values has scattering in proportion to the density of states, which in doped crystals missed measurements by more, nearly always falling short, and sometimes had the wrong sign.", "The highest power factor is sought among the dopings of 10¹⁷ to 10²¹ per cm³ that give the coefficient the carriers' own sign, and leave the Fermi level within 0.5 eV of the gap.", "Doping only moves the Fermi level in the static crystal's bands, which is crude at 10²¹ per cm³. Phonon drag and polarons are left out, and whether the crystal can be so doped or so heated isn't calculated.", "The remaining notes are on the crystal's structure and ground state.", "In a wide-gap oxide of Ti, V, Nb, Ta, Mo or W, the gap in r²SCAN is typically 0 to 15% below the measured edge of absorption, by our tests."], "values": {"net_doping_per_cm3": [1e+18, 1e+19, 1e+20, 1e+21], "seebeck_coefficient_microvolt_per_K": {"300 K": [-565, -370, -195, -70], "600 K": [-685, -487, -294, -125], "900 K": [-741, -543, -346, -162]}, "seebeck_coefficient_with_scattering_by_density_of_states_microvolt_per_K": {"300 K": [-477, -282, -108, -40], "600 K": [-594, -397, -208, -68], "900 K": [-662, -464, -270, -100]}, "seebeck_coefficient_by_axis_microvolt_per_K": {"a": {"300 K": [-538, -342, -165, -47], "600 K": [-646, -448, -255, -88], "900 K": [-699, -501, -304, -120]}, "b": {"300 K": [-555, -359, -184, -58], "600 K": [-665, -467, -274, -101], "900 K": [-713, -515, -318, -129]}, "c": {"300 K": [-575, -379, -204, -76], "600 K": [-696, -498, -305, -134], "900 K": [-752, -554, -358, -172]}}, "conductivity_over_relaxation_time_1e18_per_ohm_m_s": {"300 K": [0.02, 0.19, 1.8, 14], "600 K": [0.015, 0.15, 1.5, 13], "900 K": [0.013, 0.13, 1.2, 11]}, "conductivity_over_relaxation_time_by_axis_1e18_per_ohm_m_s": {"a": {"300 K": [0.0082, 0.08, 0.69, 3.6], "600 K": [0.0049, 0.049, 0.46, 3.0], "900 K": [0.0033, 0.033, 0.32, 2.3]}, "b": {"300 K": [0.013, 0.12, 1.1, 7.6], "600 K": [0.0089, 0.088, 0.85, 6.3], "900 K": [0.0065, 0.065, 0.63, 5.0]}, "c": {"300 K": [0.038, 0.38, 3.6, 31], "600 K": [0.033, 0.32, 3.2, 29], "900 K": [0.028, 0.28, 2.8, 25]}}, "fermi_level_above_the_conduction_band_bottom_eV": {"300 K": [-0.1, -0.04, 0.03, 0.15], "600 K": [-0.27, -0.15, -0.03, 0.13], "900 K": [-0.48, -0.3, -0.12, 0.1]}, "conductivity_mass_in_electron_masses": {"300 K": [1.4, 1.5, 1.6, 2.0], "600 K": [1.8, 1.8, 1.9, 2.2], "900 K": [2.2, 2.2, 2.3, 2.6]}, "seebeck_mass_in_electron_masses": {"300 K": [1.7, 1.8, 2.0, 2.4], "600 K": [2.2, 2.2, 2.3, 2.4], "900 K": [2.3, 2.3, 2.3, 2.3]}, "highest_power_factor_over_relaxation_time_1e10_W_per_m_K2_s": {"300 K": 9.0, "600 K": 21, "900 K": 28}, "doping_at_that_power_factor_per_cm3": {"300 K": 4e+20, "600 K": 6e+20, "900 K": 9e+20}, "seebeck_coefficient_at_that_power_factor_microvolt_per_K": {"300 K": -117, "600 K": -156, "900 K": -173}, "gap_of_these_bands_eV": 4.41}, "structure": {"cell": {"a": 7.514, "b": 10.486, "c": 7.428}, "sites": [["Y", "4a", 0.0353, 0, 0], ["Y", "8c", 0.2322, 0.2681, 0.759], ["Nb", "4a", 0.5024, 0, 0], ["O", "4b", 0, 0.1289, 0.25], ["O", "4b", 0, 0.5691, 0.25], ["O", "4b", 0, 0.8604, 0.25], ["O", "8c", 0.1787, 0.372, 0.0447], ["O", "8c", 0.2057, 0.3769, 0.4767]], "relaxed_in": "r²SCAN", "starting_structure": "a calculated one from the Alexandria database"}, "ground_state": {"method": "r²SCAN", "program": "dft", "energy_above_hull_meV_per_atom": 7, "magnetic_order": "none"}, "notes_on_the_results": {"notes": ["The bands are r²SCAN's, corrected by a fit to HSE06's own levels at 38 k-points. Near the edges the fit misses a point that is left out of it by about 2 meV, on average.", "The bands have a gap of 4.41 eV, against a gap of 3.35 eV in r²SCAN with spin–orbit coupling.", "Within 0.3 eV of their bottom, the conduction bands have minima at Γ (one valley) and at Γ (one valley, 0.21 eV higher)."]}, "run_times": {"this_property": ["r²SCAN+SOC single point with band energies, 5 runs (22 atoms, 36 k-points): from 18 s (bands at 8 k-points) to 56 s (bands at 63 k-points) on 16 vCPUs (AMD EPYC), summing to 3.3 min.", "Gaussian-process model of a hybrid's correction to the bands, 3 runs: 2 to 3 s each on 4 vCPUs (AMD EPYC), summing to 7 s.", "HSE06+SOC single point with band energies, 5 runs (22 atoms, 3×3×3 k-mesh, bands at 6 k-points, light settings): 92 s to 1.9 min each on 32 vCPUs (AMD EPYC), summing to 8.7 min.", "BoltzTraP2, band interpolation and Boltzmann transport (22 atoms, 38 bands, 140 irreducible k-points): 10 s on 4 vCPUs (AMD EPYC).", "BoltzTraP2, band interpolation and search for valleys (22 atoms, 38 bands, 140 irreducible k-points): 3 s on 4 vCPUs (AMD EPYC).", "Together these used 5.5 vCPU-hours."]}}